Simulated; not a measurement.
{"material": "VCo₂Ga on β-Ga₂O₃(001)", "family": "contacts to zinc oxide and gallium oxide", "design": {"semiconductor": "beta-Ga2O3", "face": "(001)", "contact": "VCo2Ga"}, "name": "VCo₂Ga on β-Ga₂O₃(001)", "semiconductor": "beta-Ga2O3", "semiconductor_face": "(001)", "contact": "VCo2Ga", "contact_structure": "relaxed from COD 1524871", "contact_space_group": "Fm-3m", "spin": "collinear, started from parallel moments", "terminating_element": null, "segregated_element": null, "method": "Periodic cells of alternating semiconductor and contact, each with two interfaces and its own orientation of the contact, which takes the strain. The learned potential PET-MAD chose each cell's endings and arrangement. The DFT code then relaxed all but the semiconductor's middle in r²SCAN (PAW, 480 eV). A barrier joins r²SCAN's Fermi level to the bulk's HSE06 band edges through the electrostatic potential in that middle. It and the interface energy are means of the cell's two interfaces. The interface energy is against the bulk semiconductor and the strained contact, whose strain energy is r²SCAN's, at the chemical potentials given, which are in the middle of any range that is left free, and against the pure element for any added atoms. What any stress in that crystal adds to their difference is taken out. The comparison with measurements doesn't test that strain energy. The interface energy with no reservoir has each cell at the potentials that favour it least, of those that the two crystals allow. A relaxation has settled once its forces are under 0.12 eV/Å and the next step promises under 0.03 eV, or once they are under 0.35 eV/Å and two steps have gained under 0.03 eV.", "check_against_measurements": {"summary": "This method failed its comparison with measurements on such contacts. Against published electron barriers of 28 contacts on ZnO and β-Ga₂O₃, it was 0.57 eV off (root mean square), and 0.28 eV too low on average. The difference between two contacts was 0.75 eV off, which is worse than the 0.25 eV of predicting none, as it makes barriers vary with the metal far more than measured ones do. Compounds and interface energies are unchecked. That comparison came before the search was made to favour stoichiometric faces, and a rerun of most of its cases was still worse than predicting none. The calculated gaps of ZnO and β-Ga₂O₃ are only 2.50 and 4.19 eV, against a measured 3.35 (as quoted in Allen's thesis, University of Canterbury, 2008) and 4.88 (as quoted by Mock et al., Physical Review B 96, 245205, 2017), so hole barriers are probably too low. So these values are this method's, and aren't known to be a real contact's.", "properties": {}}, "notes": ["with one cell, the barrier is that of the arrangement found, and another search could give a different one", "every interface is clean and at 0 K; the search lets the outer 3 to 4 Å of each crystal mix, which for a reactive metal can take up most or all of the contact, as that may be only 11 Å thick", "the search is short and can miss the lowest arrangement, and the barriers have no image lowering or band bending", "the k-mesh is shifted to leave out the zone's centre, so states at a band's very edge aren't sampled; a negative barrier means that the Fermi level lies in the band, and its size is rough", "in choosing the cells, any more or less O than a stoichiometric face has was priced at whichever end of the semiconductor's range of chemical potentials favours it least"], "caution": "Some of these results are doubtful; see the notes after them.", "electron_barrier_eV": 0.56, "hole_barrier_eV": 3.63, "hse06_band_gap_eV": 4.19, "interface_energy_J_per_m2": 1.8, "interface_energy_with_no_reservoir_J_per_m2": 1.88, "values_are": "means over the cells", "cells_without_a_result": 0, "barrier_standard_error_eV": 0.27, "barrier_standard_error_is": "from the 0.27 eV by which such a contact's cells usually scatter", "chemical_potentials_against_the_elements_eV": {"Ga": -0.44, "O": -3.18, "V": -0.44, "Co": -0.22}, "cells": [{"contact_face": "(110)", "contact_strains_percent": [6.3, 1.0], "area_angstrom2": 74.5, "formula": "Co40Ga85O97V21", "electron_barrier_eV": 0.56, "hole_barrier_eV": 3.63, "interface_energy_J_per_m2": 1.8, "k_mesh": [4, 2, 1], "largest_force_eV_per_angstrom": 0.114, "relaxation_settled": true, "thickest_mixed_layer_angstrom": 0.0, "contact_atoms": 82, "contact_atoms_over_3.6_angstrom_from_the_semiconductors": 57, "structure_from_the_learned_potential": {"lattice_angstrom": [[-6.077, 0.0, 0.0], [0.0, -12.256, 0.0], [-2.988, 4.894, 36.349]], "species": ["Ga", "Co", "Co", "Co", "V", "Ga", "V", "Co", "Co", "Co", "Ga", "V", "Co", "Co", "Co", "Co", "Ga", "Co", "Co", "Ga", "Ga", "V", "V", "V", "O", "O", "O", "O", "Ga", "Ga", "O", "Ga", "Ga", "O", "O", "O", "Ga", "Ga", "Ga", "Ga", "O", "O", "O", "O", "O", "O", "O", "O", "Ga", "Ga", "Ga", "Ga", "O", "O", "O", "O", "Ga", "Ga", "Ga", "Ga", "O", "O", "O", "O", "O", "O", "O", "O", "Ga", "Ga", "Ga", "Ga", "O", "O", "O", "O", "Ga", "Ga", "Ga", "Ga", "O", "O", "O", "O", "O", "O", "O", "O", "Ga", "Ga", "Ga", "Ga", "O", "O", "O", "O", "Ga", "Ga", "Ga", "Ga", "O", "O", "O", "O", "O", "O", "O", "O", "Ga", "Ga", "Ga", "Ga", "O", "O", "O", "O", "Ga", "Ga", "Ga", "Ga", "O", "O", "O", "O", "O", "O", "O", "O", "Ga", "Ga", "Ga", "Ga", "O", "O", "O", "O", "Ga", "Ga", "Ga", "Ga", "O", "O", "O", "O", "O", "O", "O", "O", "Ga", "Ga", "Ga", "Ga", "O", "O", "O", "O", "Ga", "Ga", "Ga", "Ga", "O", "O", "O", "O", "O", "O", "O", "O", "Ga", "Ga", "Ga", "Ga", "O", "O", "Ga", "O", "O", "Ga", "Ga", "Ga", "O", "O", "O", "O", "O", "V", "V", "V", "Ga", "Ga", "Ga", "Co", "Co", "Co", "Co", "Ga", "Ga", "Co", "Co", "V", "Co", "Co", "V", "Ga", "Co", "Co", "V", "Co", "Co", "Co", "Co", "Co", "Co", "V", "V", "V", "Ga", "Ga", "Ga", "Co", "Co", "Co", "Co", "Co", "Co", "V", "V", "V", "Ga", "Ga", "Ga", "Co", "Co", "Co", "Co", "Co", "Co", "V", "V", "V", "Ga", "Ga", "Ga"], "cartesian_positions_angstrom": [[-4.593, -1.662, -14.505], [0.022, -3.682, -14.435], [-3.141, -3.691, -14.417], [-3.247, -7.765, -14.376], [-1.582, -5.677, -14.357], [-4.571, -5.698, -14.369], [-1.552, -1.624, -14.306], [-5.97, -7.733, -14.332], [-3.106, -11.876, -14.299], [-0.006, -11.88, -14.301], [-4.613, -9.855, -14.246], [-1.573, -9.775, -14.218], [-0.08, -5.464, -12.63], [-3.182, -1.691, -12.619], [-5.979, -1.696, -12.615], [-2.995, -5.486, -12.555], [-1.635, -7.623, -12.561], [-3.008, -9.628, -12.503], [-0.125, -9.536, -12.487], [-1.548, -3.568, -12.49], [-1.545, -11.891, -12.352], [-4.593, -3.726, -12.354], [-4.577, -12.132, -12.298], [-4.714, -7.454, -12.278], [-5.677, -6.372, -11.015], [-2.958, -6.068, -10.715], [-4.557, -11.916, -10.562], [-1.514, -12.07, -10.502], [-3.028, -2.547, -10.366], [-0.022, -2.534, -10.36], [-4.574, -3.806, -10.283], [-1.498, -8.884, -10.24], [-4.533, -8.927, -10.22], [-1.513, -3.715, -10.032], [-2.999, -9.871, -9.74], [0.001, -9.867, -9.732], [-4.51, -5.717, -9.567], [-1.598, -5.59, -9.445], [-3.003, -11.745, -9.349], [-0.028, -11.739, -9.344], [-1.473, -7.519, -8.899], [-3.068, -1.44, -8.858], [-6.049, -1.434, -8.848], [-4.533, -7.572, -8.817], [-6.072, -5.463, -8.298], [-3.063, -5.482, -8.148], [-4.549, -11.641, -8.039], [-1.517, -11.663, -7.989], [-6.068, -7.426, -7.471], [-3.048, -7.412, -7.429], [-4.558, -1.326, -7.425], [-1.516, -1.336, -7.403], [-4.564, -3.25, -7.251], [-1.519, -3.247, -7.196], [-3.031, -9.301, -7.07], [-6.072, -9.309, -7.075], [-6.073, -4.211, -6.836], [-3.049, -4.176, -6.784], [-4.552, -10.288, -6.756], [-1.515, -10.28, -6.739], [-4.569, -7.0, -6.288], [-3.042, -1.011, -6.282], [-1.514, -7.016, -6.312], [0.006, -0.991, -6.28], [-4.556, -10.797, -5.024], [-3.04, -4.657, -5.036], [-1.519, -10.801, -5.012], [0.001, -4.655, -5.071], [-4.557, -7.505, -4.484], [-3.038, -1.377, -4.484], [-1.519, -7.505, -4.484], [0.0, -1.377, -4.484], [-4.557, -2.371, -4.196], [-3.038, -8.498, -4.196], [-1.519, -2.371, -4.196], [0.0, -8.498, -4.196], [-4.557, -4.28, -3.866], [-3.038, -10.408, -3.866], [-1.519, -4.28, -3.866], [0.0, -10.408, -3.866], [-4.557, -6.171, -3.178], [-3.038, -0.043, -3.178], [-1.519, -6.171, -3.178], [0.0, -0.043, -3.178], [-4.557, -10.242, -2.462], [-3.038, -4.115, -2.462], [-1.519, -10.242, -2.462], [0.0, -4.115, -2.462], [-4.557, -12.133, -1.775], [-3.038, -6.005, -1.775], [-1.519, -12.133, -1.775], [0.0, -6.005, -1.775], [-4.557, -1.787, -1.445], [-3.038, -7.915, -1.445], [-1.519, -1.787, -1.445], [0.0, -7.915, -1.445], [-4.557, -8.908, -1.156], [-3.038, -2.78, -1.156], [-1.519, -8.908, -1.156], [0.0, -2.78, -1.156], [-4.557, -5.652, -0.616], [-3.038, -11.78, -0.616], [-1.519, -5.652, -0.616], [0.0, -11.78, -0.616], [-4.557, -9.376, 0.616], [-3.038, -3.248, 0.616], [-1.519, -9.376, 0.616], [0.0, -3.248, 0.616], [-4.557, -6.119, 1.156], [-3.038, -12.247, 1.156], [-1.519, -6.119, 1.156], [0.0, -12.247, 1.156], [-4.557, -0.985, 1.445], [-3.038, -7.113, 1.445], [-1.519, -0.985, 1.445], [0.0, -7.113, 1.445], [-4.557, -2.894, 1.775], [-3.038, -9.022, 1.775], [-1.519, -2.894, 1.775], [0.0, -9.022, 1.775], [-4.557, -4.785, 2.462], [-3.038, -10.913, 2.462], [-1.519, -4.785, 2.462], [0.0, -10.913, 2.462], [-4.557, -8.857, 3.178], [-3.038, -2.729, 3.178], [-1.519, -8.857, 3.178], [0.0, -2.729, 3.178], [-4.557, -10.747, 3.866], [-3.038, -4.619, 3.866], [-1.519, -10.747, 3.866], [0.0, -4.619, 3.866], [-4.557, -0.401, 4.196], [-3.038, -6.529, 4.196], [-1.519, -0.401, 4.196], [0.0, -6.529, 4.196], [-4.557, -7.522, 4.484], [-3.038, -1.394, 4.484], [-1.519, -7.522, 4.484], [0.0, -1.394, 4.484], [-4.557, -4.227, 5.034], [-3.037, -10.386, 5.051], [-1.519, -4.21, 5.022], [-0.0, -10.387, 5.051], [-4.559, -8.009, 6.288], [-3.027, -1.776, 6.301], [-1.519, -8.03, 6.266], [-0.012, -1.777, 6.3], [-1.518, -4.695, 6.758], [-4.556, -4.725, 6.776], [-6.072, -10.867, 6.798], [-3.038, -10.867, 6.798], [-0.009, -5.718, 7.063], [-3.028, -5.716, 7.064], [-4.555, -11.815, 7.201], [-1.517, -11.784, 7.286], [-3.038, -7.62, 7.411], [-4.558, -1.46, 7.426], [-6.077, -7.621, 7.412], [-1.519, -1.455, 7.465], [-4.557, -3.348, 8.045], [-1.519, -3.383, 8.107], [-6.074, -9.564, 8.168], [-3.041, -9.563, 8.168], [-1.519, -7.483, 8.763], [-4.556, -7.498, 8.864], [-0.012, -1.318, 8.914], [-3.026, -1.32, 8.914], [-1.519, -9.469, 9.393], [-3.076, -3.245, 9.441], [-6.036, -3.244, 9.441], [-4.557, -9.334, 9.527], [-3.095, -5.129, 9.71], [-6.017, -5.128, 9.71], [-1.517, -5.987, 9.86], [-4.556, -11.203, 10.053], [-1.518, -11.228, 10.28], [-4.556, -6.143, 10.283], [-3.078, -0.161, 10.399], [-6.034, -0.159, 10.399], [-4.555, -3.043, 10.626], [-1.516, -3.065, 10.692], [-2.896, -8.884, 10.742], [-0.139, -8.889, 10.744], [-1.524, -6.375, 11.691], [-1.512, -8.07, 11.854], [-1.516, -2.332, 12.3], [-1.52, -11.278, 12.449], [-4.556, -2.793, 12.469], [-4.558, -11.16, 12.553], [-4.552, -7.033, 12.56], [-3.241, -9.227, 12.666], [-5.86, -9.218, 12.671], [-3.107, -0.792, 12.694], [-6.002, -0.796, 12.695], [-1.518, -4.972, 14.211], [-1.515, -8.996, 14.334], [-2.911, -2.92, 14.331], [-0.125, -2.922, 14.333], [-4.557, -4.946, 14.321], [-2.938, -11.067, 14.484], [-0.095, -11.069, 14.484], [-4.554, -9.04, 14.516], [-1.516, -0.84, 14.535], [-3.06, -6.952, 14.504], [-6.048, -6.952, 14.504], [-4.557, -0.855, 14.531], [-6.075, -0.853, 16.403], [-6.017, -4.926, 16.231], [-6.166, -9.02, 16.371], [-2.939, -9.021, 16.374], [-3.033, -0.855, 16.399], [-3.092, -4.925, 16.232], [-1.518, -2.94, 16.313], [-1.516, -6.94, 16.255], [-1.516, -11.046, 16.392], [-4.553, -11.047, 16.313], [-4.556, -2.908, 16.222], [-4.553, -6.984, 16.345], [-3.093, -2.917, 18.196], [-3.006, -6.955, 18.225], [-3.06, -11.062, 18.227], [0.032, -11.063, 18.225], [0.056, -2.914, 18.2], [-0.021, -6.953, 18.228], [-4.556, -4.936, 18.214], [-4.552, -8.997, 18.142], [-4.552, -0.869, 18.218], [-1.52, -0.879, 18.235], [-1.515, -4.929, 18.169], [-1.51, -8.993, 18.286], [-6.08, -4.935, 20.112], [-5.962, -8.991, 20.068], [-6.06, -0.861, 20.058], [-3.039, -0.86, 20.08], [-3.029, -4.933, 20.107], [-3.131, -8.99, 20.062], [-1.514, -6.941, 20.128], [-1.516, -11.057, 20.057], [-1.523, -2.924, 20.074], [-4.552, -2.905, 20.191], [-4.549, -6.933, 20.144], [-4.553, -11.054, 20.116]]}, "structure_relaxed_in_r2scan": {"lattice_angstrom": [[-6.077, 0.0, 0.0], [0.0, -12.256, 0.0], [-2.977, 4.833, 36.686]], "species": ["Ga", "Co", "Co", "Co", "V", "Ga", "V", "Co", "Co", "Co", "Ga", "V", "Co", "Co", "Co", "Co", "Ga", "Co", "Co", "Ga", "Ga", "V", "V", "V", "O", "O", "O", "O", "Ga", "Ga", "O", "Ga", "Ga", "O", "O", "O", "Ga", "Ga", "Ga", "Ga", "O", "O", "O", "O", "O", "O", "O", "O", "Ga", "Ga", "Ga", "Ga", "O", "O", "O", "O", "Ga", "Ga", "Ga", "Ga", "O", "O", "O", "O", "O", "O", "O", "O", "Ga", "Ga", "Ga", "Ga", "O", "O", "O", "O", "Ga", "Ga", "Ga", "Ga", "O", "O", "O", "O", "O", "O", "O", "O", "Ga", "Ga", "Ga", "Ga", "O", "O", "O", "O", "Ga", "Ga", "Ga", "Ga", "O", "O", "O", "O", "O", "O", "O", "O", "Ga", "Ga", "Ga", "Ga", "O", "O", "O", "O", "Ga", "Ga", "Ga", "Ga", "O", "O", "O", "O", "O", "O", "O", "O", "Ga", "Ga", "Ga", "Ga", "O", "O", "O", "O", "Ga", "Ga", "Ga", "Ga", "O", "O", "O", "O", "O", "O", "O", "O", "Ga", "Ga", "Ga", "Ga", "O", "O", "O", "O", "Ga", "Ga", "Ga", "Ga", "O", "O", "O", "O", "O", "O", "O", "O", "Ga", "Ga", "Ga", "Ga", "O", "O", "Ga", "O", "O", "Ga", "Ga", "Ga", "O", "O", "O", "O", "O", "V", "V", "V", "Ga", "Ga", "Ga", "Co", "Co", "Co", "Co", "Ga", "Ga", "Co", "Co", "V", "Co", "Co", "V", "Ga", "Co", "Co", "V", "Co", "Co", "Co", "Co", "Co", "Co", "V", "V", "V", "Ga", "Ga", "Ga", "Co", "Co", "Co", "Co", "Co", "Co", "V", "V", "V", "Ga", "Ga", "Ga", "Co", "Co", "Co", "Co", "Co", "Co", "V", "V", "V", "Ga", "Ga", "Ga"], "cartesian_positions_angstrom": [[-4.605, -1.672, -14.543], [-0.001, -3.724, -14.467], [-3.138, -3.718, -14.447], [-3.16, -7.766, -14.39], [-1.603, -5.717, -14.448], [-4.583, -5.728, -14.464], [-1.567, -1.667, -14.442], [-6.092, -7.748, -14.394], [-3.121, -11.876, -14.283], [-0.025, -11.872, -14.29], [-4.618, -9.832, -14.275], [-1.592, -9.839, -14.266], [-0.077, -5.611, -12.645], [-3.092, -1.784, -12.641], [-6.085, -1.774, -12.649], [-3.046, -5.671, -12.521], [-1.607, -7.678, -12.563], [-3.121, -9.596, -12.31], [-0.101, -9.604, -12.349], [-1.55, -3.684, -12.58], [-1.563, -11.973, -12.389], [-4.642, -3.63, -12.393], [-4.6, -12.333, -12.301], [-4.776, -7.536, -12.362], [-5.625, -6.413, -10.974], [-2.944, -5.95, -10.645], [-4.57, -11.969, -10.567], [-1.528, -12.07, -10.522], [-3.034, -2.568, -10.371], [-0.041, -2.528, -10.365], [-4.6, -3.796, -10.258], [-1.521, -8.848, -10.23], [-4.553, -8.889, -10.211], [-1.51, -3.686, -9.938], [-3.018, -9.892, -9.783], [-0.021, -9.879, -9.784], [-4.511, -5.694, -9.578], [-1.586, -5.551, -9.413], [-3.021, -11.766, -9.384], [-0.034, -11.75, -9.383], [-1.487, -7.52, -8.854], [-3.065, -1.448, -8.819], [-6.063, -1.428, -8.811], [-4.533, -7.578, -8.78], [-6.064, -5.463, -8.247], [-3.055, -5.469, -8.093], [-4.557, -11.623, -8.036], [-1.524, -11.647, -7.999], [-6.065, -7.413, -7.468], [-3.047, -7.394, -7.43], [-4.562, -1.295, -7.432], [-1.519, -1.311, -7.42], [-4.566, -3.215, -7.178], [-1.515, -3.214, -7.121], [-3.029, -9.29, -7.048], [-6.076, -9.301, -7.059], [-6.072, -4.191, -6.834], [-3.047, -4.15, -6.782], [-4.551, -10.27, -6.77], [-1.516, -10.274, -6.757], [-4.571, -7.004, -6.252], [-3.043, -0.977, -6.263], [-1.511, -7.023, -6.274], [0.002, -0.961, -6.26], [-4.555, -10.766, -5.011], [-3.041, -4.625, -5.02], [-1.519, -10.774, -5.003], [0.002, -4.626, -5.046], [-4.557, -7.505, -4.484], [-3.038, -1.377, -4.484], [-1.519, -7.505, -4.484], [0.0, -1.377, -4.484], [-4.557, -2.371, -4.196], [-3.038, -8.498, -4.196], [-1.519, -2.371, -4.196], [0.0, -8.498, -4.196], [-4.557, -4.28, -3.866], [-3.038, -10.408, -3.866], [-1.519, -4.28, -3.866], [0.0, -10.408, -3.866], [-4.557, -6.171, -3.178], [-3.038, -0.043, -3.178], [-1.519, -6.171, -3.178], [0.0, -0.043, -3.178], [-4.557, -10.242, -2.462], [-3.038, -4.115, -2.462], [-1.519, -10.242, -2.462], [0.0, -4.115, -2.462], [-4.557, -12.133, -1.775], [-3.038, -6.005, -1.775], [-1.519, -12.133, -1.775], [0.0, -6.005, -1.775], [-4.557, -1.787, -1.445], [-3.038, -7.915, -1.445], [-1.519, -1.787, -1.445], [0.0, -7.915, -1.445], [-4.557, -8.908, -1.156], [-3.038, -2.78, -1.156], [-1.519, -8.908, -1.156], [0.0, -2.78, -1.156], [-4.557, -5.652, -0.616], [-3.038, -11.78, -0.616], [-1.519, -5.652, -0.616], [0.0, -11.78, -0.616], [-4.557, -9.376, 0.616], [-3.038, -3.248, 0.616], [-1.519, -9.376, 0.616], [0.0, -3.248, 0.616], [-4.557, -6.119, 1.156], [-3.038, -12.247, 1.156], [-1.519, -6.119, 1.156], [0.0, -12.247, 1.156], [-4.557, -0.985, 1.445], [-3.038, -7.113, 1.445], [-1.519, -0.985, 1.445], [0.0, -7.113, 1.445], [-4.557, -2.894, 1.775], [-3.038, -9.022, 1.775], [-1.519, -2.894, 1.775], [0.0, -9.022, 1.775], [-4.557, -4.785, 2.462], [-3.038, -10.913, 2.462], [-1.519, -4.785, 2.462], [0.0, -10.913, 2.462], [-4.557, -8.857, 3.178], [-3.038, -2.729, 3.178], [-1.519, -8.857, 3.178], [0.0, -2.729, 3.178], [-4.557, -10.747, 3.866], [-3.038, -4.619, 3.866], [-1.519, -10.747, 3.866], [0.0, -4.619, 3.866], [-4.557, -0.401, 4.196], [-3.038, -6.529, 4.196], [-1.519, -0.401, 4.196], [0.0, -6.529, 4.196], [-4.557, -7.522, 4.484], [-3.038, -1.394, 4.484], [-1.519, -7.522, 4.484], [0.0, -1.394, 4.484], [-4.557, -4.252, 5.016], [-3.037, -10.416, 5.035], [-1.519, -4.236, 5.004], [-0.001, -10.415, 5.035], [-4.556, -8.024, 6.256], [-3.027, -1.796, 6.273], [-1.521, -8.04, 6.242], [-0.011, -1.795, 6.273], [-1.519, -4.723, 6.761], [-4.557, -4.741, 6.787], [-6.073, -10.873, 6.806], [-3.042, -10.875, 6.805], [-0.006, -5.735, 7.018], [-3.032, -5.736, 7.018], [-4.558, -11.838, 7.132], [-1.519, -11.813, 7.205], [-3.042, -7.636, 7.418], [-4.557, -1.478, 7.428], [-6.073, -7.635, 7.413], [-1.519, -1.478, 7.459], [-4.557, -3.36, 8.03], [-1.519, -3.396, 8.072], [-6.08, -9.558, 8.142], [-3.034, -9.563, 8.141], [-1.515, -7.468, 8.739], [-4.562, -7.505, 8.834], [-0.004, -1.331, 8.868], [-3.034, -1.331, 8.868], [-1.519, -9.469, 9.4], [-3.069, -3.252, 9.451], [-6.046, -3.252, 9.451], [-4.557, -9.339, 9.558], [-3.103, -5.141, 9.659], [-6.01, -5.142, 9.658], [-1.519, -5.975, 9.863], [-4.557, -11.231, 9.971], [-1.519, -11.243, 10.225], [-4.557, -6.151, 10.284], [-3.076, -0.168, 10.388], [-6.039, -0.168, 10.388], [-4.557, -3.065, 10.624], [-1.519, -3.074, 10.673], [-2.884, -8.899, 10.717], [-0.153, -8.897, 10.716], [-1.518, -6.339, 11.669], [-1.519, -8.039, 11.889], [-1.519, -2.412, 12.335], [-1.519, -11.291, 12.444], [-4.558, -2.749, 12.454], [-4.558, -11.2, 12.609], [-4.557, -7.055, 12.561], [-3.267, -9.202, 12.638], [-5.847, -9.201, 12.637], [-3.065, -0.815, 12.678], [-6.05, -0.816, 12.679], [-1.519, -4.984, 14.331], [-1.518, -9.069, 14.421], [-2.997, -2.921, 14.351], [-0.042, -2.921, 14.352], [-4.558, -4.994, 14.389], [-2.971, -11.098, 14.474], [-0.067, -11.098, 14.474], [-4.557, -9.07, 14.548], [-1.519, -0.875, 14.581], [-3.042, -7.069, 14.484], [-6.072, -7.069, 14.484], [-4.558, -0.898, 14.53], [-6.061, -0.91, 16.447], [-6.075, -4.98, 16.331], [-6.11, -9.068, 16.431], [-3.002, -9.068, 16.431], [-3.054, -0.911, 16.447], [-3.04, -4.98, 16.331], [-1.52, -2.958, 16.383], [-1.519, -7.014, 16.375], [-1.519, -11.088, 16.448], [-4.556, -11.108, 16.423], [-4.558, -2.956, 16.375], [-4.557, -7.022, 16.445], [-3.037, -2.958, 18.353], [-3.033, -7.007, 18.395], [-3.023, -11.109, 18.359], [-0.013, -11.11, 18.357], [-0.005, -2.957, 18.352], [-0.003, -7.007, 18.394], [-4.559, -4.981, 18.397], [-4.556, -9.053, 18.359], [-4.556, -0.917, 18.375], [-1.522, -0.918, 18.367], [-1.521, -4.989, 18.364], [-1.516, -9.036, 18.379], [-6.086, -4.994, 20.38], [-6.042, -9.059, 20.279], [-6.07, -0.908, 20.284], [-3.047, -0.912, 20.299], [-3.036, -4.991, 20.385], [-3.061, -9.06, 20.277], [-1.518, -7.002, 20.367], [-1.518, -11.12, 20.288], [-1.522, -2.966, 20.324], [-4.564, -2.967, 20.34], [-4.555, -7.009, 20.387], [-4.556, -11.116, 20.3]]}}], "notes_on_the_results": {"notes": ["the search could add or remove atoms at the chemical potentials given, as if from a reservoir, and the interface energy includes what that gained; had the two crystals been their only source, with pure elements left over, the same cells would give 1.88 J/m², or less if those elements reacted in turn", "the valence edge is the highest level on the k-mesh, without spin–orbit coupling, so the gap and the hole barrier may be a little over this method's converged values", "the learned potential has no spin; in r²SCAN the moments were started parallel, and some may have turned over; no other start was tried, though another order may lie lower, and the real crystal may be antiferromagnetic or nonmagnetic"]}, "run_times": ["structure search with the learned potential PET-MAD (243 atoms): 1,674 s on 16 vCPUs (AMD EPYC).", "r²SCAN relaxation (243 atoms): 3,304 s on 16 vCPUs (AMD EPYC).", "r²SCAN single point (243 atoms): 6,101 s on 60 vCPUs (Intel Xeon).", "r²SCAN relaxation of the bulk contact, strained and unstrained, in the DFT code (4 atoms): 453 s on 4 vCPUs (Intel Xeon)."]}